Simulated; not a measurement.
{"formula": "EuAg2", "space_group": "Imma", "property": "magnetic ordering temperature, exchange couplings and magnons", "method": {"name": "r²SCAN+U (U = 5.4 eV on Eu) linear response, with a classical Monte Carlo", "program": "The DFT code and UppASD 6.0.2"}, "notes": ["These values belong to the calculated collinear order, which may well not be the real one, and another order would have others.", "The spins are turned slightly, with all the electrons free to relax, and the energy is mapped on E = −Σ J e·e over pairs of unit vectors, so a positive J favours parallel spins.", "The model leaves out anisotropy, which can hold a collinear order against a small gain.", "The Curie–Weiss temperature is much rougher than an ordering temperature, and can have the wrong sign where couplings compete.", "A coupling's neighbours are the number of such pairs that an atom of its first site has, on average.", "The remaining notes are on the crystal's structure and ground state.", "r²SCAN puts Eu's filled 4f levels too high, which narrows the gap of a compound of divalent Eu or closes it, and its volume can be 5% too small.", "r²SCAN can choose the wrong magnetic order in a metal."], "caution": "Some of these results are doubtful; see the notes after them.", "values": {"curie_temperature_K": null, "mean_field_temperature_K": null, "curie_weiss_temperature_K": 3.7, "model_keeps_the_order": false, "magnon_bandwidth_meV": null, "mean_spins_with_what_they_induce_μB": {"Eu": 7.19}, "chief_couplings": [{"pair": "Eu–Eu", "distance_Å": 3.79, "neighbours": 2, "J_meV": 2.32}, {"pair": "Eu–Eu", "distance_Å": 4.14, "neighbours": 2, "J_meV": 0.44}, {"pair": "Eu–Eu", "distance_Å": 4.77, "neighbours": 2, "J_meV": -1.09}, {"pair": "Eu–Eu", "distance_Å": 5.37, "neighbours": 2, "J_meV": -0.59}, {"pair": "Eu–Eu", "distance_Å": 6.02, "neighbours": 8, "J_meV": 0.14}, {"pair": "Eu–Eu", "distance_Å": 6.09, "neighbours": 4, "J_meV": 0.2}, {"pair": "Eu–Eu", "distance_Å": 9.54, "neighbours": 2, "J_meV": -0.33}]}, "structure": {"cell": {"a": 4.772, "b": 7.439, "c": 8.188}, "sites": [["Eu", "4e", 0, 0.25, 0.0437], ["Ag", "8h", 0, 0.0521, 0.6633]], "relaxed_in": "r²SCAN", "starting_structure": "a measured one from the Crystallography Open Database"}, "ground_state": {"method": "r²SCAN", "program": "dft", "energy_above_hull_meV_per_atom": 0, "magnetic_order": "ferromagnetic", "kind_of_order_is_decided_in_this_method": false}, "notes_on_the_results": {"notes": ["Europium's couplings are weak, so they can be sensitive to the PAW data, to the U, and to the orbitals on which that acts, which here are orthogonalised pseudo-atomic ones.", "In this calculation it is a metal.", "All of one atom's couplings add up to: Eu +0.96 meV. The model fades them out between 12 and 24 Å, and each sum is of the faded ones, though the chief couplings are given whole. Couplings that aren't listed change these sums markedly.", "Cooled in UppASD, the model ends in a spiral with a period of about 13 Å, 3.5 meV per spin below this order. That gain is 87.8% of the cooled state's energy. In that state the Eu–Eu pairs at 4.77 Å that are parallel in this order have a mean cosine of −0.71, and the Eu–Eu pairs at 9.05 Å that are parallel in this order have a mean cosine of −0.92.", "In a classical Monte Carlo (UppASD) the cooled state orders at 20 K, against 30 K in mean field. Since that state isn't the collinear order that was calculated, neither of its temperatures is given as a value. Couplings from small turns may not hold so far from the calculated order, so they suggest only that turning some spins would lower it.", "The response is on a k-mesh of 756 points, with a smearing of 0.1 eV.", "A metal's distant couplings converge slowly. In our test on 142 metals of up to 16 atoms, by the force theorem, a k-mesh 1.5 times as fine, with the couplings faded out by 36 Å, changed the mean-field temperature by a median 1%. It changed those stiffnesses and magnon speeds that we would give as values by a median 3%, and one in ten by over 14%, and it reversed the order's stability against small turns in 9 of the metals.", "The remaining notes are on the crystal's structure and ground state.", "Learned potentials relaxed some other structures of this formula and put them higher, and DFT didn't calculate them, so one may still be lower.", "The magnetic order is undecided, since the lowest states are too close to rank with confidence."]}, "run_times": {"this_property": ["r²SCAN+U single point (6 atoms, 96 k-points, spin-polarised, light settings): 8 s on 4 vCPUs (AMD EPYC).", "r²SCAN+U single point with exchange couplings (6 atoms, 756 k-points, spin-polarised): 9.7 min on 16 vCPUs (Intel Xeon).", "UppASD, classical Heisenberg Monte Carlo temperature scan with the model's ground state (2 spins and 796 couplings per cell, supercells of some thousands of spins): 6.6 min on 2 vCPUs (AMD EPYC).", "Together these used 2.8 vCPU-hours."]}}